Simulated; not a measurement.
{"material": "amorphous Ca₀.₆Hf₀.₄O₁.₄ on InAs", "family": "amorphous insulators on silicon, germanium and other cubic channels", "design": {"channel": "InAs", "host": "Ca", "guest": "Hf", "share": 0.4, "nitrogen": 0}, "what": "one cell of amorphous Ca₀.₆Hf₀.₄O₁.₄", "formula": "Ca27Hf18O63", "method": "Quenched from the melt with the learned potential PET-MAD, which also gave the vibrations, and relaxed with its cell in r²SCAN (our DFT code). The gap with vibrations is from one snapshot, so its difference from the gap at rest is noisy. A gap is at Γ. It passes over one filled level for every 20 anions, and up to as many empty ones that are spread over fewer than ten atoms. The optical permittivity is from r²SCAN in VASP.", "check_against_measurements": {"summary": "This method failed its check, against internal photoemission from one group on 12 channels and photoemission from seven groups on silicon. Between channels, a change in the insulator's conduction edge over the channel's valence edge was 0.68 eV off (root mean square), where 0.5 was allowed and predicting no change gives 0.70. A change of insulator was 0.69 eV off for electrons, against 0.64, and 0.87 for holes, against 0.92. Without silica, both were about twice as far off as predicting no change. Against internal photoemission, the conduction edges of insulators other than silica lay 0.5 eV too low on silicon, on average, and 0.5 eV too high on germanium. Barriers for holes were 0.7 eV too high on average, and Al₂O₃'s and HfO₂'s on silicon 0.9 to 2.3 eV too high. Nine of the alloy channels weren't compared, SiGe among them. The channel's gap, which the barrier for electrons subtracts, is unchecked, as are the density, the permittivity and the bonds.", "properties": {}}, "caveats": ["By our own rule, a cell is partly crystallised if its cations' strongest Bragg peak is over half a perfect crystal's. Glassy ones have 0.15 to 0.4 of it, and some lie between.", "The hybrid's gaps of these glasses can miss those of real films by about 2 eV either way. Silica's is 9.9 eV against a measured 8.9 (Afanas'ev and Stesmans, 2000)."], "quench_ps": 14.1, "partly_crystallised": false, "density_g_cm3": 5.169, "optical_permittivity_zz": 3.231, "gap_ev": {"r2scan": 4.046, "hse06": 5.022, "dielectric_dependent_pbe0": 6.287, "dielectric_dependent_pbe0_with_vibrations": 6.16}, "cations": {"Ca": {"anions_around": 5.407, "median_bond_angstrom": 2.344}, "Hf": {"anions_around": 5.389, "median_bond_angstrom": 2.06}}, "largest_force_left_ev_angstrom": 0.02, "structure_from_learned_potential": {"lattice_angstrom": [[11.928, 0.0, 0.0], [0.0, 11.928, 0.0], [0.0, 0.0, 11.928]], "sites_fractional": [["O", 0.1533, 0.0309, 0.5428], ["O", 0.3949, 0.7434, 0.4169], ["Ca", 0.3464, 0.1577, 0.149], ["O", 0.2178, 0.4429, 0.9223], ["O", 0.9095, 0.1115, 0.09], ["Hf", 0.2745, 0.2748, 0.921], ["O", 0.0688, 0.5779, 0.3575], ["Hf", 0.9058, 0.9411, 0.0897], ["O", 0.3997, 0.9712, 0.5646], ["Ca", 0.7195, 0.0994, 0.9896], ["O", 0.9942, 0.9394, 0.2344], ["Ca", 0.8716, 0.5718, 0.3544], ["O", 0.6524, 0.813, 0.6299], ["Hf", 0.2187, 0.5068, 0.3037], ["O", 0.328, 0.6438, 0.9465], ["Hf", 0.9975, 0.0106, 0.5993], ["O", 0.2701, 0.626, 0.1825], ["Hf", 0.0886, 0.5972, 0.5346], ["Hf", 0.8271, 0.339, 0.9484], ["O", 0.5465, 0.0883, 0.0941], ["O", 0.973, 0.2098, 0.3485], ["O", 0.8087, 0.1982, 0.8558], ["Hf", 0.416, 0.5853, 0.4843], ["Ca", 0.8423, 0.7838, 0.5578], ["Hf", 0.4773, 0.0911, 0.4837], ["Ca", 0.8697, 0.5277, 0.7127], ["O", 0.4878, 0.538, 0.096], ["O", 0.3746, 0.9535, 0.8241], ["Hf", 0.5671, 0.5601, 0.2542], ["O", 0.2091, 0.8633, 0.2915], ["Ca", 0.7763, 0.3203, 0.2317], ["Ca", 0.4325, 0.3332, 0.3603], ["Hf", 0.3145, 0.5207, 0.0593], ["Ca", 0.6619, 0.4392, 0.5098], ["Ca", 0.2577, 0.062, 0.7045], ["O", 0.0661, 0.9162, 0.0189], ["O", 0.9231, 0.3748, 0.0962], ["O", 0.7325, 0.5958, 0.2043], ["O", 0.466, 0.4242, 0.5269], ["Ca", 0.0667, 0.3407, 0.7188], ["O", 0.1806, 0.1144, 0.2364], ["O", 0.5869, 0.5972, 0.4223], ["Ca", 0.5247, 0.958, 0.7043], ["Ca", 0.5712, 0.7958, 0.4403], ["O", 0.2453, 0.3474, 0.3387], ["O", 0.898, 0.7361, 0.833], ["O", 0.9898, 0.3346, 0.8854], ["Ca", 0.854, 0.6297, 0.9788], ["Ca", 0.5451, 0.3522, 0.0786], ["O", 0.722, 0.1595, 0.3074], ["Ca", 0.7552, 0.1885, 0.6794], ["O", 0.0851, 0.3251, 0.5327], ["O", 0.8677, 0.9613, 0.9242], ["Ca", 0.9943, 0.1318, 0.9126], ["O", 0.7088, 0.2825, 0.0523], ["O", 0.0841, 0.5246, 0.6882], ["O", 0.7017, 0.5591, 0.6423], ["O", 0.824, 0.3997, 0.4005], ["Hf", 0.0012, 0.8691, 0.8361], ["Ca", 0.2637, 0.866, 0.4846], ["O", 0.2407, 0.2599, 0.7538], ["Hf", 0.4621, 0.9985, 0.9646], ["O", 0.9018, 0.9043, 0.6945], ["O", 0.0662, 0.0291, 0.7667], ["Hf", 0.9285, 0.2973, 0.4877], ["O", 0.4467, 0.6504, 0.6395], ["Ca", 0.1648, 0.6119, 0.8338], ["Ca", 0.3725, 0.7812, 0.2247], ["O", 0.1437, 0.7946, 0.8142], ["O", 0.4704, 0.1519, 0.3085], ["O", 0.6334, 0.708, 0.8512], ["O", 0.9205, 0.6121, 0.5356], ["O", 0.3632, 0.3478, 0.0571], ["Ca", 0.0338, 0.8006, 0.3582], ["O", 0.5668, 0.7433, 0.2325], ["Ca", 0.2932, 0.3575, 0.5829], ["Ca", 0.1749, 0.1844, 0.4158], ["O", 0.5893, 0.119, 0.6015], ["Ca", 0.04, 0.228, 0.1768], ["O", 0.8492, 0.3487, 0.6326], ["Ca", 0.2703, 0.8366, 0.9414], ["O", 0.3524, 0.2004, 0.5049], ["O", 0.4006, 0.5214, 0.3175], ["O", 0.3846, 0.1545, 0.9447], ["O", 0.7409, 0.95, 0.1888], ["Ca", 0.5118, 0.6879, 0.9843], ["O", 0.7835, 0.4799, 0.8854], ["O", 0.4528, 0.8473, 0.0344], ["Hf", 0.1585, 0.9656, 0.1729], ["O", 0.8979, 0.1393, 0.5594], ["O", 0.5958, 0.395, 0.2601], ["O", 0.5688, 0.9703, 0.3842], ["O", 0.2502, 0.5357, 0.4887], ["Hf", 0.5995, 0.6689, 0.6963], ["O", 0.1194, 0.7544, 0.528], ["O", 0.8449, 0.7779, 0.0935], ["Ca", 0.7465, 0.8599, 0.8206], ["O", 0.0316, 0.5758, 0.9685], ["O", 0.1453, 0.2264, 0.0077], ["Ca", 0.8731, 0.0487, 0.3467], ["O", 0.9419, 0.921, 0.4705], ["O", 0.6073, 0.9926, 0.8741], ["O", 0.1658, 0.4435, 0.148], ["Hf", 0.0658, 0.4269, 0.0127], ["O", 0.8053, 0.7598, 0.3625], ["Hf", 0.7331, 0.7714, 0.2176], ["Hf", 0.6089, 0.0619, 0.2504], ["O", 0.2966, 0.9815, 0.0813]]}, "structure_after_r2scan": {"lattice_angstrom": [[11.673, 0.091, -0.044], [0.091, 12.392, -0.087], [-0.044, -0.087, 11.78]], "sites_fractional": [["O", 0.1521, 0.0231, 0.5391], ["O", 0.3801, 0.7262, 0.4283], ["Ca", 0.3638, 0.1413, 0.1564], ["O", 0.1951, 0.4536, 0.9198], ["O", 0.9115, 0.1034, 0.0953], ["Hf", 0.2783, 0.2858, 0.9255], ["O", 0.0692, 0.5524, 0.3623], ["Hf", 0.9041, 0.939, 0.0869], ["O", 0.4177, 0.9462, 0.5455], ["Ca", 0.7198, 0.1047, 0.9869], ["O", 0.0019, 0.935, 0.2275], ["Ca", 0.8758, 0.5639, 0.3442], ["O", 0.6577, 0.806, 0.6289], ["Hf", 0.2208, 0.4878, 0.3098], ["O", 0.3055, 0.6547, 0.9541], ["Hf", 0.9947, 0.0084, 0.5986], ["O", 0.2484, 0.6104, 0.1932], ["Hf", 0.0876, 0.595, 0.5343], ["Hf", 0.8119, 0.3438, 0.9513], ["O", 0.5493, 0.07, 0.0992], ["O", 0.9872, 0.2091, 0.3502], ["O", 0.816, 0.2068, 0.8555], ["Hf", 0.4196, 0.5764, 0.493], ["Ca", 0.8526, 0.7808, 0.549], ["Hf", 0.4773, 0.0817, 0.4837], ["Ca", 0.8786, 0.5082, 0.7017], ["O", 0.4742, 0.5689, 0.1061], ["O", 0.3723, 0.975, 0.8113], ["Hf", 0.5694, 0.5721, 0.2589], ["O", 0.2169, 0.8631, 0.2898], ["Ca", 0.7744, 0.3116, 0.2312], ["Ca", 0.4577, 0.3381, 0.3467], ["Hf", 0.302, 0.5301, 0.0556], ["Ca", 0.677, 0.4387, 0.5126], ["Ca", 0.2592, 0.0827, 0.6964], ["O", 0.0729, 0.9134, 0.0124], ["O", 0.9163, 0.3576, 0.0939], ["O", 0.7295, 0.6108, 0.1914], ["O", 0.4766, 0.4164, 0.5199], ["Ca", 0.0927, 0.365, 0.7436], ["O", 0.1866, 0.1081, 0.2278], ["O", 0.5907, 0.6, 0.4304], ["Ca", 0.531, 0.9546, 0.7011], ["Ca", 0.5477, 0.8071, 0.4515], ["O", 0.2636, 0.3353, 0.3546], ["O", 0.919, 0.7371, 0.8479], ["O", 0.9531, 0.4082, 0.8686], ["Ca", 0.8265, 0.6316, 0.9809], ["Ca", 0.5689, 0.4058, 0.049], ["O", 0.7293, 0.1604, 0.3143], ["Ca", 0.7492, 0.1855, 0.6763], ["O", 0.0838, 0.3203, 0.5539], ["O", 0.8709, 0.969, 0.92], ["Ca", 0.9886, 0.1248, 0.9106], ["O", 0.6979, 0.2736, 0.0535], ["O", 0.0799, 0.5364, 0.6928], ["O", 0.7064, 0.5508, 0.654], ["O", 0.8355, 0.3959, 0.3933], ["Hf", 0.0081, 0.8735, 0.8323], ["Ca", 0.2557, 0.8588, 0.4941], ["O", 0.2618, 0.2738, 0.7581], ["Hf", 0.4624, 0.0019, 0.9579], ["O", 0.9041, 0.8981, 0.6918], ["O", 0.0677, 0.0308, 0.765], ["Hf", 0.9305, 0.2917, 0.4906], ["O", 0.4528, 0.639, 0.651], ["Ca", 0.1171, 0.6307, 0.8549], ["Ca", 0.3599, 0.7492, 0.2382], ["O", 0.1493, 0.7981, 0.7972], ["O", 0.4776, 0.1519, 0.3185], ["O", 0.6501, 0.7015, 0.8539], ["O", 0.9149, 0.6018, 0.5334], ["O", 0.3828, 0.3805, 0.0232], ["Ca", 0.0308, 0.8015, 0.3483], ["O", 0.5647, 0.7515, 0.253], ["Ca", 0.3014, 0.3464, 0.57], ["Ca", 0.1784, 0.1741, 0.415], ["O", 0.5868, 0.1082, 0.6055], ["Ca", 0.0468, 0.2266, 0.1702], ["O", 0.8203, 0.3428, 0.6178], ["Ca", 0.2767, 0.844, 0.9238], ["O", 0.3418, 0.1721, 0.5299], ["O", 0.4034, 0.5195, 0.3203], ["O", 0.3704, 0.1577, 0.9642], ["O", 0.7542, 0.952, 0.2037], ["Ca", 0.5031, 0.6841, 0.9667], ["O", 0.7149, 0.4713, 0.9373], ["O", 0.4646, 0.8474, 0.9908], ["Hf", 0.1675, 0.9606, 0.1679], ["O", 0.8997, 0.1382, 0.5597], ["O", 0.6075, 0.4145, 0.2482], ["O", 0.5805, 0.969, 0.3841], ["O", 0.2521, 0.5248, 0.4969], ["Hf", 0.6106, 0.6673, 0.6962], ["O", 0.1061, 0.7479, 0.518], ["O", 0.8151, 0.7935, 0.0716], ["Ca", 0.75, 0.8558, 0.8335], ["O", 0.0119, 0.5839, 0.0195], ["O", 0.1212, 0.2504, 0.9801], ["Ca", 0.8864, 0.0521, 0.3399], ["O", 0.9397, 0.9235, 0.4654], ["O", 0.6125, 0.9995, 0.8688], ["O", 0.1676, 0.4216, 0.1518], ["Hf", 0.0517, 0.4346, 0.0196], ["O", 0.8355, 0.7511, 0.346], ["Hf", 0.7318, 0.777, 0.2188], ["Hf", 0.6204, 0.0591, 0.2558], ["O", 0.3089, 0.9735, 0.077]]}, "run_times": ["r²SCAN and HSE06 on the channel's crystal in our DFT code (8 atoms): 52 s on 16 vCPUs (AMD EPYC).", "melt, quench and vibrations of the glass with PET-MAD, 6 runs (108 atoms): 1,564 to 2,542 s each on 4 vCPUs (AMD EPYC).", "r²SCAN relaxation of the glass in our DFT code, 6 runs (108 atoms): 190 to 633 s each on 16 vCPUs (AMD EPYC, Intel Xeon).", "levels of the glass in our DFT code, once with HSE06 and twice with dielectric-dependent PBE0, 6 runs (108 atoms): 453 to 905 s each on 16 vCPUs (AMD EPYC, Intel Xeon).", "melt and quench of the insulator on the channel with PET-MAD, 10 runs (256 atoms): 740 to 1,369 s each on 16 vCPUs (AMD EPYC, Intel Xeon).", "r²SCAN relaxation of the stack in our DFT code, 10 runs (256 atoms): 409 to 1,221 s each on 16 vCPUs (AMD EPYC, Intel Xeon)."]}